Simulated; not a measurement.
{"film": "amorphous InGaZnO₄ of low density (5.53 g/cm³)", "defect": "one H in an oxygen vacancy", "method": "Plane-wave PAW DFT in VASP 6.6.1, with the potentials In_d, Ga_d_GW, Zn, O and H, at 450 eV, in a periodic amorphous cell of about 72 metal atoms, made self-consistent at the one k-point (¼, ¼, ¼). Each run begins with a rough one in PBEsol, which in a charged cell gives a BRMIX warning, as it starts from neutral atoms. Every run is a single point at a structure that r²SCAN relaxed in our DFT code, in a cell that a learned potential had quenched. A defect's structure is a minimum from a search about one site. It needn't be the lowest there, nor its charge the stable one. The cell has one defect for about 100 O, and a uniform background cancels any charge. Its O are matched to the perfect film's by the least movement, which also names any vacant site, and a distance from the defect is from the nearest of that site and its H. r²SCAN and LAK are meta-GGAs, and HSE06 is a screened hybrid. A shift is a core electron's binding energy, as XPS sees it, less its element's mean in the perfect cell. An initial-state shift has no hole, and is that of the depth of r²SCAN's 1s level, for the metals too. A shift with the hole comes from the cost in total energy of taking an electron from one atom's O 1s, In 3d, Ga 2p or Zn 2p shell and out of the cell, while the valence electrons relax, without spin, and the atoms and the other core electrons are held. That cost less the 1s level's depth is set against its mean over eight O, or two atoms of that metal, drawn at random from the perfect cell, and the difference is added to the initial-state shift. A defect's cell is aligned with the perfect one on the levels of the half of the atoms that lie furthest from the defect. The atoms described are any hydroxyl's O, the nearest metal to any H on metal and, where electrons are trapped, the nearby metal or pair of metals whose spheres gain most s electrons in r²SCAN. Beside an H, those must also match the metals that hold the electrons in our DFT code. If that leaves no O or no metal, the most changed one is added, which is that within 4 Å whose 1s level the defect moves most, up or down. In, Ga and Zn count as bonded to O within 2.65, 2.35 and 2.5 Å, and to H within 2.45, 2.2 and 2.25, and H to O within 1.3.", "film's_making": "The film is modelled by 8 cubic, periodic and stoichiometric cells of 168 atoms, with no surface and no hydrogen of their own. A learned potential cooled each from a melt, at 10 K/ps from 1,900 to 700 K, in a swollen box that it then released, which left it less dense, with wider voids. r²SCAN relaxed the cells to zero pressure, though a cube keeps a shear stress of about 1 GPa, and aged them: it put a vacancy (neutral, and +2) or a proton at each O, or a hydride beside each metal atom, relaxed, undid that and relaxed again, and kept any form that was over 0.04 eV lower with no O–O or metal–metal bond. A wider search can still find lower ones. A sputtered or ALD film isn't made so, and its structure may differ.", "known_errors": "An initial-state shift can have the wrong sign beside a defect: in our first 450 or so defects, r²SCAN's hole added 0.4 to 1.0 eV at a hydroxyl, and took 0.3 to 1.0 eV from a metal with trapped electrons, 0.2 ± 0.1 from a hydride's metal and 0.1 ± 0.2 from an O beside a vacancy. Beside a charged defect that was alone, with no free carriers, the shifts would be roughly 0.2 eV higher for each positive charge and lower for each negative one, which can be 100% of them, and that isn't added. The few drawn atoms leave the zero of the shifts with a hole unsure by about 0.04 eV, or 8% of a shift of 0.5 eV. In five defects' cells, a cutoff of 600 eV or four k-points moved r²SCAN's shifts by at most 0.01 eV, or 2% of their mean size. Between gases, such shifts were within about 5% of those of PySCF with all electrons, though each metal had only two or three gases. No larger cell was tried, and no second code has repeated a film.", "lab_check": "Against hydroxyls' measured O 1s shifts in eight crystalline hydroxides and oxyhydroxides, r²SCAN's were 14% (0.16 eV) off on average, mostly too small, which passes our bar of 25%. LAK's and HSE06's were 12% off. In amorphous InGaZnO₄, ZnGa₂O₄ and ZnAl₂O₄, seven separations of O 1s from a metal's line, less the same in that metal's own oxide, were 92% (0.23 eV) off in r²SCAN, which misses that bar, though the sources themselves scatter by 0.1 to 0.3 eV. The shifts of metal–metal bonds in GaSe and InSe had the right sign and were 33% too small, but are too few for a test. No shift at a vacancy or a hydride was checked.", "series": "XPS shifts: single H atoms in oxygen vacancies in amorphous InGaZnO₄ of low density (5.53 g/cm³)", "cell": {"name": "cell 8, site 88", "atoms_with_no_defect": "In24 Ga24 Zn24 O96", "side_Å": 13.19, "film's_density_g/cm³": 5.53}, "charge": "−1", "hydrogen_is": "H on metal", "metals_about_the_vacant_site_in_the_perfect_film": "InGa2", "atoms_within_4_Å_of_the_defect_or_described_below,_by_their_numbers_in_this_cell,_xyz_in_Å": "the vacant site: 0.22 -0.38 0.01; H 167: 0.00 0.00 0.00; Ga 33: -1.15 -1.13 0.25; In 9: 0.97 1.35 0.91; O 154: -0.19 -2.69 0.03; O 88: 2.46 -1.15 -0.87; Ga 38: 1.08 -2.36 -1.30; O 140: -2.43 -0.55 -0.87; O 77: 1.32 0.02 2.46; O 155: 1.81 1.82 -1.00; O 129: 0.06 -1.52 -2.60; O 79: -1.76 -1.14 1.95; O 104: -0.79 2.28 1.65; O 86: -0.98 2.79 -1.34; Zn 62: -1.86 -1.22 -2.59; In 10: -0.27 -1.01 3.38; In 17: 2.90 0.46 -2.14; Ga 47: 0.70 3.00 -1.95; Zn 66: -1.81 3.30 0.35; O 105: 2.35 2.87 1.38; Ga 44: 2.60 -4.15 -0.84", "about_this_form": ["Its H is bonded as at charge +1, and metals nearby trap the two further electrons. Except in Ga-rich films with no In, such forms nearly always lie over their site's form at +1 in HSE06, even with the Fermi level at the conduction edge.", "The film doesn't go back once this defect is undone, so its changes include a lasting rearrangement."], "atoms": [{"line": "O 1s of atom 104", "is": "the most changed O within 4 Å", "neighbours_(and_how_many_O_each_metal_has)": "Ga at 1.82 Å (4 O), Zn at 1.94 Å (4 O), In at 2.13 Å (4 O)", "from_the_defect_Å": 2.93, "in_the_perfect_film": "Ga at 1.90 Å (4 O), Ga at 1.97 Å (4 O), Zn at 2.09 Å (4 O), In at 2.36 Å (5 O)", "moved_from_there_Å": 0.65, "initial-state_shift_in_r²SCAN_eV": -0.02, "of_which_the_change_from_the_perfect_film_eV": -1.17, "shift_with_the_hole_eV": {"r²SCAN": 0.04, "LAK": 0.07, "HSE06": 0.04}}, {"line": "Ga 2p of atom 33", "is": "the nearest metal to an H on metal", "neighbours": "O at 1.80, 1.82 and 1.84 Å; H at 1.63 Å; nearest metal Zn at 2.93 Å", "from_the_defect_Å": 1.58, "in_the_perfect_film": "O at 1.78, 1.82, 1.84 and 1.97 Å; nearest metal In at 3.03 Å", "moved_from_there_Å": 1.26, "initial-state_shift_in_r²SCAN_eV": -0.17, "of_which_the_change_from_the_perfect_film_eV": -0.27, "shift_with_the_hole_eV": {"r²SCAN": -0.4, "LAK": -0.43, "HSE06": -0.44}}, {"line": "Ga 2p of atom 44", "is": "a metal with a share of the trapped electrons", "neighbours": "O at 1.87, 1.88 and 1.92 Å; nearest metal Ga at 2.40 Å", "from_the_defect_Å": 4.55, "in_the_perfect_film": "O at 1.83, 1.83, 1.88 and 1.90 Å; nearest metal Zn at 2.87 Å", "moved_from_there_Å": 0.26, "s_electrons_gained_in_r²SCAN": 0.12, "initial-state_shift_in_r²SCAN_eV": 0.09, "of_which_the_change_from_the_perfect_film_eV": -0.13, "shift_with_the_hole_eV": {"r²SCAN": -0.37, "LAK": -0.38, "HSE06": -0.46}}, {"line": "Ga 2p of atom 38", "is": "a metal with a share of the trapped electrons", "neighbours": "O at 1.86, 1.87 and 1.88 Å; nearest metal Ga at 2.40 Å", "from_the_defect_Å": 2.53, "in_the_perfect_film": "O at 1.83, 1.83, 1.83 and 1.83 Å; nearest metal Ga at 3.05 Å", "moved_from_there_Å": 0.73, "s_electrons_gained_in_r²SCAN": 0.08, "initial-state_shift_in_r²SCAN_eV": -0.23, "of_which_the_change_from_the_perfect_film_eV": 0.14, "shift_with_the_hole_eV": {"r²SCAN": -0.66, "LAK": -0.69, "HSE06": -0.73}}], "other_atoms_within_4_Å": {"columns": "the atom (and its neighbours), its distance from the defect in Å, its initial-state shift in r²SCAN, and the change in that from the perfect film, in eV", "rows": ["In 9 (4 O and 1 H, was 5 O) 1.90 0.14 -0.26", "O 154 (Ga2Zn) 2.35 -0.19 -0.33", "O 88 (In2Ga) 2.53 -0.41 -0.17", "O 140 (GaZn2) 2.64 -0.41 -0.30", "O 77 (In2Zn) 2.71 -0.26 -0.20", "O 155 (In2Ga2) 2.75 0.24 -0.08", "O 129 (InGaZn) 2.86 -0.20 -0.05", "O 79 (In2Ga) 2.87 0.25 -0.14", "O 86 (GaZn2) 3.25 -0.34 -0.16", "Zn 62 (4 O) 3.42 -0.07 -0.03", "In 10 (5 O) 3.46 0.13 -0.27", "In 17 (5 O) 3.54 -0.36 -0.07", "Ga 47 (4 O) 3.65 -0.35 -0.10", "Zn 66 (4 O) 3.78 -0.21 -0.51", "O 105 (InGaZn) 3.96 -0.38 -0.29"]}, "initial-state_shifts_in_r²SCAN_of_the_cell's_95_O": {"mean_change_from_the_perfect_film_of_the_10_within_4_Å_eV": -0.29, "greatest_eV": {"here": 0.83, "at_the_same_sites_in_the_perfect_film": 1.15}, "number_over_+0.8_eV": {"here": 2, "at_the_same_sites_in_the_perfect_film": 2}}, "rough_addition_to_the_shifts_beside_the_defect_if_it_were_alone,_with_no_background_or_free_carriers,_as_a_point_charge_in_the_film's_calculated_static_permittivity_eV": -0.23, "mean_seconds_for_one_hole_on_16_vCPUs,_with_the_last_two_starting_from_r²SCAN's_orbitals": {"the start in PBEsol": 246, "r²SCAN": 425, "LAK": 561, "HSE06": 2666}, "run_times": ["r²SCAN ground state, with core levels and field gradients, in VASP, 2 runs (168 atoms): 583 to 925 s each on 16 vCPUs (AMD EPYC).", "single points with a core hole in r²SCAN, then LAK, then HSE06, in VASP, 4 runs (168 atoms): 3,143 to 4,547 s each on 16 vCPUs (AMD EPYC, Intel Xeon).", "LAK ground state, with core levels and field gradients, in VASP (168 atoms): 899 s on 16 vCPUs (Intel Xeon).", "HSE06 ground state, with core levels and field gradients, in VASP (168 atoms): 3,096 s on 16 vCPUs (Intel Xeon)."]}